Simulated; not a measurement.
{"formula": "Ba3As2", "space_group": "P-3m1", "property": "spin–orbit splittings at the band edges", "method": {"name": "r²SCAN with spin–orbit coupling", "program": "dft", "known_error": "In our tests on 11 semiconductors with no atom heavier than tellurium, r²SCAN's split-off energies were typically 5% under the measured ones (in Carrier and Wei, arXiv:cond-mat/0403409), while its gaps are usually too narrow, and its spin splittings have had only one test against measurement (Sakano et al., arXiv:1205.3005)."}, "notes": ["The bands, and so the gap, were made self-consistent with spin–orbit coupling, with no atom moved.", "The crystal has an inversion, which with time reversal keeps every level twofold, so no band's spins are split."], "caution": "The crystal's structure or ground state is in some doubt; see the notes after the results.", "structure": {"cell": {"a": 5.563, "c": 6.985}, "sites": [["Ba", "1a", 0, 0, 0], ["Ba", "2d", "1/3", "2/3", 0.3026], ["As", "2d", "1/3", "2/3", 0.7849]], "relaxed_in": "r²SCAN+rVV10", "starting_structure": "a calculated one from the Alexandria database"}, "values": {"r²SCAN_gap_without_the_coupling_eV": 0.52, "r²SCAN_gap_with_the_coupling_eV": 0.51, "valence_top_at": "Γ", "conduction_bottom_at": "K", "valence_spin_splitting_meV": 0, "valence_spin_splitting_coefficient_α_eV_Å": 0, "conduction_spin_splitting_meV": 0, "conduction_spin_splitting_coefficient_α_eV_Å": 0}, "ground_state": {"method": "r²SCAN+rVV10", "program": "dft", "energy_above_hull_meV_per_atom": 25, "magnetic_order": "none"}, "notes_on_the_results": {"notes": ["Without the coupling, neither edge is a threefold level that lies clear of the other bands, so no split-off energy is given.", "The remaining notes are on the crystal's structure and ground state.", "The crystal lies 25 meV per atom above another structure of this formula, one built by analogy with a form of Ba₃P₂, in space group I-42d.", "In r²SCAN+rVV10, a gap as narrow as this crystal's is often half the real one, or less."]}, "run_times": {"this_property": ["r²SCAN single point, 2 runs (5 atoms): 4 s (4×4×4 k-mesh) and 7 s (288 k-points) on 4 vCPUs (AMD EPYC).", "r²SCAN single point with band energies, 3 runs (5 atoms, 144 k-points): from 7 s (bands at 17 k-points) to 10 s (bands at 105 k-points) on 4 vCPUs (AMD EPYC), summing to 24 s.", "r²SCAN+SOC single point with band energies (5 atoms, 100 k-points, with a search for the band edges over many further k-points): 4 s on 16 vCPUs (AMD EPYC).", "Together these used 3.4 vCPU-minutes."]}}